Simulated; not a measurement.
{"formula": "Sc2SbTe", "space_group": "P6_3/mmc", "property": "Bader charges", "method": {"name": "r²SCAN+rVV10, with Bader's analysis of the density", "program": "our DFT code", "known_error": "In our tests on over 100 crystals, our DFT code's and VASP's mean charges of an element differed by 0.01 e in the median, and by about 0.3 e at most, in perchlorates, where our DFT code's match a calculation with all the electrons."}, "notes": ["A Bader charge is not an oxidation state: in a salt it's usually smaller, and in an alloy it also counts how the atoms share the space.", "Our own script averages the atoms' charges, and gives any maximum of the density on a bond between two like atoms of a non-metal or metalloid to those atoms.", "Electrons between the atoms, as in an electride, count as an atom's unless the density has a maximum there.", "The values leave out spin–orbit coupling."], "caution": "The crystal's structure or ground state is in some doubt; see the notes after the results.", "values": {"mean_charges_e": {"Sc": 1.55, "Sb": -1.73, "Te": -1.37}, "mean_basin_volumes_Å3": {"Sc": 12.3, "Sb": 38.0, "Te": 38.4}}, "structure": {"cell": {"a": 4.134, "c": 13.643}, "sites": [["Sc", "4f", "1/3", "2/3", 0.6175], ["Sb", "2a", 0, 0, 0], ["Te", "2c", "1/3", "2/3", 0.25]], "relaxed_in": "r²SCAN+rVV10", "starting_structure": "a calculated one, made by putting other elements into a structure from the Materials Project or the Crystallography Open Database and relaxing it with the learned potential PET-OMat"}, "ground_state": {"method": "r²SCAN+rVV10", "program": "our DFT code", "energy_above_hull_meV_per_atom": 0, "magnetic_order": "none"}, "notes_on_the_results": {"notes": ["The remaining notes are on the crystal's structure and ground state.", "Learned potentials relaxed some other structures of this formula and put them higher, and DFT didn't calculate them, so one may still be lower."]}, "run_times": {"this_property": ["Our DFT code, r²SCAN+rVV10 single point with Bader charges (8 atoms, 576 k-points): 22 s on 4 vCPUs (AMD EPYC)."]}}